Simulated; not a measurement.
{"step": "As–H → H in one of that atom's back bonds, in a cell of charge −1", "site": "a dangling bond on As, backed by one As, one Ga and one In", "place": "1.3 Å into the In₀.₅Ga₀.₅As from interface 1, the upper As-terminated (001) face of In₀.₅Ga₀.₅As under Al₂O₃", "stack": "Al₂O₃ on As-terminated In₀.₅Ga₀.₅As(001)", "series": ["H that leaves one passivated site, to end in a back bond (at H105, a dangling bond on As, backed by one As, one Ga and one In) in a stack of Al₂O₃ on As-terminated In₀.₅Ga₀.₅As(001), by the charge", "the step X–H → H in one of that atom's back bonds, in a cell of charge −1 (X is the site's own atom), at the dangling bonds in a stack of Al₂O₃ on As-terminated In₀.₅Ga₀.₅As(001)"], "model": "The clean cell has 247 atoms and is 11.8 × 11.7 Å in the plane. It repeats 20 Å of In₀.₅Ga₀.₅As and 12 Å of amorphous Al₂O₃, with no vacuum. The cell is a periodic stack of 20 Å of In₀.₅Ga₀.₅As(001), at its own r²SCAN lattice in the plane, and 12 Å of amorphous Al₂O₃, of about 3.2 g/cm³. The alloy is ordered, with In and Ga in alternate planes that are normal to the interface. The channel's two faces have 13 As–Al and 4 As–H bonds, and 4 As–As between their own atoms. The film has just enough oxygen to close every shell. The learned potentials NEP89 and PET-MAD melted the film and cooled it over about 110 ps, with restraints that kept the faces' chosen bonds, the layers and a small dipole, and kept it from crystallising. It was chosen from several such quenches for a clean gap and a weak field in the channel, in r²SCAN. r²SCAN made and undid 12 defects in it, to let it settle, and relaxed its atoms and its period. A real interface has many local structures, and this is only one model. Its faces' As was allowed to bond to the film's metal but not to O, which sets a large dipole. Seven As atoms there are threefold. In HSE06 the film's bands, and probably its defects' levels with them, lie 1.7 eV lower against the channel than on a cation-terminated (001) face, and the barrier for electrons is 1.1 eV in place of 2.8. Measured barriers are nearer the latter.", "method": "Plane-wave PAW DFT, with waves that fade out about a cutoff of 510 eV and end at 561, the one k-point (¼, ¼, ¼) and 0.01 eV of Gaussian smearing. A model of springs sketched routes for this step, with its possible partners and the sides from which they meet. PET-MAD and another learned potential followed those, and proposed 5 routes. The meta-GGA r²SCAN took a single point at each one's top, and relaxed the ends of each, with all atoms free in a fixed lattice.", "no_result": "No barrier could be calculated, as no route that was tried had both two stable ends and a converged band.", "each_route_in_r²SCAN": ["Both its ends relaxed to the same bonds.", "Both its ends relaxed to the same bonds.", "Both its ends relaxed to the same bonds.", "Its end relaxed to the start's bonds, or most of the way.", "Both its ends relaxed to the same bonds."], "what_one_route's_ends_relaxed_to_in_r²SCAN": {"start": [{"atom": "H248", "bonds_angstrom": {"As99": 1.516}}, {"atom": "As99", "bonds_angstrom": {"H248": 1.516, "As104": 2.499, "Ga92": 2.59, "In91": 2.647}, "bond_angles_degrees": [96.9, 103.7, 107.4, 110.5, 115.4, 120.9]}, {"atom": "As104", "bonds_angstrom": {"As99": 2.499, "Ga96": 2.553, "In89": 2.676}, "bond_angles_degrees": [92.5, 101.4, 107.6]}], "end": [{"atom": "H248", "bonds_angstrom": {"As99": 1.518}}, {"atom": "As99", "bonds_angstrom": {"H248": 1.518, "Ga92": 2.475, "In91": 2.647}, "bond_angles_degrees": [95.6, 97.8, 103.4]}, {"atom": "As104", "bonds_angstrom": {"Ga96": 2.413, "In89": 2.656}, "bond_angles_degrees": [104.8]}]}, "run_times": ["r²SCAN relaxation (247 atoms): 162 s on 16 vCPUs (AMD EPYC).", "r²SCAN single point with a search for lower states in the DFT code (247 atoms): 108 s on 32 vCPUs (AMD EPYC).", "sketches of the reaction's routes from a model of springs: 5 s on 2 vCPUs (AMD EPYC).", "searches for saddles and their ends with a learned potential, and not DFT (247 atoms): 12 s on one shared H100.", "r²SCAN single point, 5 runs (247 atoms): 148 to 219 s each on 16 vCPUs (AMD EPYC, Intel Xeon).", "r²SCAN relaxation of a reaction's end in the DFT code, 10 runs (247 atoms): 230 to 3,266 s each on 16 vCPUs (AMD EPYC, Intel Xeon).", "search of the reaction's routes with the learned potential PET-MAD (247 atoms): 1,032 s on 16 vCPUs (AMD EPYC)."]}